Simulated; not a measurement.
{"formula": "TiTa3N4", "space_group": "Pm-3m", "property": "orbital make-up of the electronic states", "method": {"name": "r²SCAN, with Löwdin's projections of the states", "program": "our DFT code", "known_error": "In our tests on 61 crystals, our DFT code and VASP agreed within 0.05 eV on a centre and 1 point on a share nine times in ten, but another choice of orbitals often changes a share by 10 to 60% of itself, and typically moves a centre by 0.1 eV, or by 0.3 for an early metal's d and 0.7 for a metal's p."}, "notes": ["Our DFT code projects the states on free atoms' orbitals, made orthogonal by Löwdin's method, and our own script averages over energy, so counts and shares are approximate.", "A shell's centre is the mean energy of the middle 80% of its filled states, over all its element's atoms, and its marks are the means around their 10% and 90% points. Its count includes its share of the bonds, so a formally empty shell has one too.", "What a shell has below the lowest energy that is counted, as in the 2s bands of N, O and F, is left out, so its count can be short.", "Energies are from the Fermi level, and states are counted down to −12 eV. A shell may have gaps between its marks, so its centre is a mean and needn't be a level. Weight in a distant band can pull a mark far out, and the centre too.", "Densities of states are of both spins, and are converged to about 5%, except beside narrow peaks and in dips. Those at the Fermi level are averaged over about 0.1 eV, so beside a steep edge they take in its tail.", "The rest of the states lies in shells that aren't named, such as most elements' outer s, or in no orbital, as between the atoms. Most metals' empty p shells aren't projected on, so their neighbours' counts and shares take in part of that weight.", "These states are calculated without spin–orbit coupling, which would split Ta 5d."], "structure": {"cell": {"a": 4.361}, "sites": [["Ti", "1a", 0, 0, 0], ["Ta", "3c", 0, 0.5, 0.5], ["N", "1b", 0.5, 0.5, 0.5], ["N", "3d", 0.5, 0, 0]], "relaxed_in": "r²SCAN", "starting_structure": "an ordered model of a disordered alloy, made by putting other elements into a structure from the Materials Project or the Crystallography Open Database and relaxing it with the learned potential PET-OMat"}, "values": {"filled_shells": {"Ti 3d": {"electrons_per_atom": 2.6, "centre_eV": -3.61, "lower_mark_eV": -7.4, "upper_mark_eV": -0.3}, "Ta 5d": {"electrons_per_atom": 3.3, "centre_eV": -4.97, "lower_mark_eV": -8.5, "upper_mark_eV": -0.6}, "N 2p": {"electrons_per_atom": 4.2, "centre_eV": -6.75, "lower_mark_eV": -8.7, "upper_mark_eV": -3.9}}, "states_at_the_fermi_level_per_eV_per_atom": 0.42, "mean_states_per_eV_per_atom_in_ranges_from_the_fermi_level": {"−1.5 to 0 eV": 0.34, "−0.3 to 0 eV": 0.42, "0 to 0.3 eV": 0.42, "0 to 1.5 eV": 0.55}, "shares_at_the_fermi_level_percent": {"Ta 5d": 53, "Ti 3d": 28, "N 2p": 15, "the rest": 4}, "states_at_the_fermi_level_per_eV_per_atom_of_its_element": {"Ti 3d": 0.92, "Ta 5d": 0.59, "N 2p": 0.12}}, "ground_state": {"method": "r²SCAN", "program": "our DFT code", "energy_above_hull_meV_per_atom": 265, "magnetic_order": "none"}, "notes_on_the_results": {"notes": ["Within 1.5 eV of the Fermi level the density of states, per eV and atom and averaged over about 0.1 eV, is highest (0.79) at +1.35 eV. Within 1.5 eV of the Fermi level it is lowest (0.27) at the lower end of that range."]}, "run_times": {"this_property": ["Our DFT code, r²SCAN single point with density of states (8 atoms, 8×8×8 k-mesh, 15×15×15 k-mesh for the density of states): 12 s on 4 vCPUs (AMD EPYC)."]}}